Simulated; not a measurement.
{"formula": "Co2Fe3P6TeO24", "space_group": "P1", "property": "relaxed structure and formation energy", "method": {"name": "r²SCAN+U (U = 2.3 eV on Co and 2.5 eV on Fe)", "program": "dft", "known_error": "On oxides and halides with a U in our tests, it missed measured formation enthalpies by 0.03 eV per atom and volumes by 1% on average. Its competing phases and elements may have used any of our builds. Put on one zero, their energies agreed within 0.13 meV per atom in nine of ten, but about one magnetic run in fifty ended in another state."}, "notes": ["A learned potential took the relaxation's first steps, and DFT finished it. No distortion of lower symmetry was looked for, except any that an order of spins or orbitals brings, so the crystal may be unstable against one.", "The values with spin–orbit coupling rest on a further run, with no atom moved and the spins started along c. All the others leave it out.", "The hull is built from a list of measured and predicted phases of these elements, in the same method. Most of those were relaxed by a learned potential and then loosely by DFT, which in a few left the potential's cell as it was.", "The energies of the metals with a U, and of O₂, F₂ and Cl₂, each have a shift that is fitted to measured formation enthalpies.", "A label such as Co1 counts that element's sites, in the structure's order.", "In our tests on oxides, the gap in r²SCAN with a U missed measured ones by 0.5 eV on average, and was about as often too wide as too narrow.", "r²SCAN+U can choose the wrong magnetic order, or give one to a crystal that really has none.", "With a U, an order of the d orbitals can distort a crystal far more than it really does."], "caution": "Some of these results are doubtful; see the notes after them.", "values": {"formation_energy_eV_per_atom": -2.051, "energy_above_hull_meV_per_atom": 45, "band_gap_eV": 0.57, "gap_is_direct": false, "least_direct_gap_eV": 1.34, "density_g_per_cm3": 3.7, "volume_Å3_per_atom": 12.25, "magnetic_order": "ferrimagnetic", "kind_of_order_is_decided_in_this_method": false, "net_moment_μB_per_formula_unit": 2.0, "formation_energy_with_spin_orbit_eV_per_atom": -2.049, "band_gap_with_spin_orbit_eV": 0.57, "dimensions_of_bonding": 3, "is_polar": true, "nearest_neighbours_Å": {"P–O": 1.5, "Fe–O": 1.93, "Te–O": 2.04, "Co–O": 2.08}, "neighbours": {"Co1 and Co2": "6 O at 2.08 to 2.22 Å", "Fe1, Fe2 and Fe3": "6 O at 1.93 to 2.09 Å [FeO₆ octahedron, angles 77 to 101°]", "P1, P2, P3, P4, P5 and P6": "4 O at 1.50 to 1.62 Å", "Te": "6 O (1 at 2.04 and 5 at 2.05 Å) [TeO₆ octahedron, angles 77 to 108°]", "O1, O2, O5, O6, O10, O14, O17, O21 and O22": "1 P at 1.53 to 1.54 Å, 1 Fe at 2.04 to 2.09 Å and 1 Co at 2.08 to 2.19 Å", "O3, O4, O7, O8, O12, O15, O19, O23 and O24": "1 P at 1.50 to 1.51 Å and 1 Fe at 1.93 to 1.94 Å (P–O–Fe 149 to 162°)", "O9, O13 and O18": "1 P at 1.62 Å, 1 Te at 2.04 to 2.05 Å and 1 Co at 2.21 to 2.22 Å", "O11, O16 and O20": "1 P at 1.57 Å and 1 Te at 2.05 Å (P–O–Te 138 to 139°)"}, "shortest_distances_of_other_pairs_Å": {"Co–Fe": 2.89}, "lowest_mixture_of_other_formulas": [{"formula": "Co3Fe4(PO4)6", "space_group": "P-1", "share_of_atoms": 0.642, "formation_energy_eV_per_atom": -2.156, "structure_is_from": "the Materials Project"}, {"formula": "FeP3O9", "space_group": "Cc", "share_of_atoms": 0.181, "formation_energy_eV_per_atom": -2.302, "structure_is_from": "the Materials Project"}, {"formula": "P2Te2O9", "space_group": "Cc", "share_of_atoms": 0.09, "formation_energy_eV_per_atom": -1.856, "structure_is_from": "the Materials Project"}, {"formula": "TeO3", "space_group": "R-3c", "share_of_atoms": 0.056, "formation_energy_eV_per_atom": -1.043, "structure_is_from": "the Materials Project"}, {"formula": "CoP2O6", "space_group": "C2/c", "share_of_atoms": 0.031, "formation_energy_eV_per_atom": -2.231, "structure_is_from": "the Materials Project"}], "energy_above_that_mixture_meV_per_atom": 45}, "structure": {"cell": {"a": 8.452, "b": 8.47, "c": 8.471, "alpha": 61.25, "beta": 61.28, "gamma": 61.28}, "sites": [["Co", "1a", 0, 0, 0], ["Co", "1a", 0.4941, 0.496, 0.4991], ["Fe", "1a", 0.1462, 0.1459, 0.1457], ["Fe", "1a", 0.3566, 0.3551, 0.3546], ["Fe", "1a", 0.8542, 0.8534, 0.8538], ["P", "1a", 0.0533, 0.7534, 0.4428], ["P", "1a", 0.2463, 0.5487, 0.9585], ["P", "1a", 0.4442, 0.0536, 0.753], ["P", "1a", 0.5493, 0.9578, 0.2466], ["P", "1a", 0.7532, 0.4432, 0.0538], ["P", "1a", 0.9598, 0.2456, 0.5492], ["Te", "1a", 0.6471, 0.645, 0.6463], ["O", "1a", 0.0757, 0.907, 0.2465], ["O", "1a", 0.0933, 0.7452, 0.93], ["O", "1a", 0.1124, 0.3151, 0.5126], ["O", "1a", 0.1905, 0.3888, 0.9906], ["O", "1a", 0.2429, 0.5889, 0.4454], ["O", "1a", 0.2467, 0.077, 0.9053], ["O", "1a", 0.3144, 0.512, 0.112], ["O", "1a", 0.3898, 0.9906, 0.1893], ["O", "1a", 0.4165, 0.5589, 0.7565], ["O", "1a", 0.4476, 0.2419, 0.5871], ["O", "1a", 0.4601, 0.9006, 0.6876], ["O", "1a", 0.5117, 0.1111, 0.3151], ["O", "1a", 0.5585, 0.7556, 0.4165], ["O", "1a", 0.5876, 0.446, 0.2418], ["O", "1a", 0.6056, 0.988, 0.8234], ["O", "1a", 0.6882, 0.4567, 0.9014], ["O", "1a", 0.7468, 0.9296, 0.0941], ["O", "1a", 0.7564, 0.4142, 0.56], ["O", "1a", 0.822, 0.6061, 0.9862], ["O", "1a", 0.9024, 0.6864, 0.4561], ["O", "1a", 0.907, 0.2471, 0.0769], ["O", "1a", 0.9328, 0.0918, 0.7457], ["O", "1a", 0.9843, 0.8225, 0.6056], ["O", "1a", 0.9936, 0.189, 0.3893]], "relaxed_in": "r²SCAN+U (U = 2.3 eV on Co and 2.5 eV on Fe)", "before_relaxation": {"source": "a calculated one from the Materials Project", "space_group": "R3", "cell": {"a": 8.733, "c": 20.893}, "sites": [["Co", "3a", 0, 0, 0], ["Co", "3a", 0, 0, 0.4967], ["Fe", "3a", 0, 0, 0.1423], ["Fe", "3a", 0, 0, 0.3521], ["Fe", "3a", 0, 0, 0.6426], ["P", "9b", 0.0064, 0.2955, 0.2471], ["P", "9b", 0.0323, 0.6686, 0.4131], ["Te", "3a", 0, 0, 0.852], ["O", "9b", 0.008, 0.2011, 0.3081], ["O", "9b", 0.0115, 0.8348, 0.4216], ["O", "9b", 0.0164, 0.184, 0.9233], ["O", "9b", 0.1223, 0.6688, 0.4785], ["O", "9b", 0.1399, 0.4652, 0.8532], ["O", "9b", 0.1453, 0.6751, 0.3572], ["O", "9b", 0.1665, 0.6811, 0.7403], ["O", "9b", 0.1675, 0.4866, 0.2397]]}}, "notes_on_the_results": {"notes": ["The crystal's structure is within 0.1 Å of space group R3.", "The crystal's relaxation began in space group R3 with 36 atoms in the primitive cell, and didn't keep that symmetry.", "Through its 6 O, Co1 shares faces with 2 Fe, and corners with 6 P. Through its 6 O, Co2 shares faces with 1 Fe and 1 Te, and corners with 6 P. Through its 6 O, each Fe shares a face with 1 Co, and corners with 6 P. Through its 4 O, each P shares corners with 2 Co, 3 Fe and 1 Te. Through its 6 O, Te shares a face with 1 Co, and corners with 6 P.", "The formation energy is relative to Co's fitted energy, Fe's fitted energy, black P (measured enthalpies usually start from red P or else from white P, which lies higher), trigonal Te and O₂'s fitted energy.", "No other structure of this formula was found to lie lower.", "The magnetic order is undecided, since the lowest states are too close to rank with confidence.", "Occupations of the d shells' natural orbitals, out of 1 for each spin, with U = 2.3 eV on Co and 2.5 eV on Fe: Co2, majority 1.00 × 5 and minority 1.00, 0.98, 0.09 × 2, 0.03; Co1, majority 1.00 × 2, 0.99 × 3 and minority 1.00, 0.99, 0.09 × 2, 0.02; Fe2, majority 1.00, 0.99 × 4 and minority 0.22 × 2, 0.10 × 2, 0.07; Fe1, majority 1.00, 0.99 × 4 and minority 0.22 × 2, 0.10 × 2, 0.07. Other sites are left out.", "The electrons with a U may settle in several states, and this is the lowest that a search found in this cell. The orbitals with a U have less symmetry than the starting structure, and the atoms were free to follow.", "The band gap runs from the top of the valence bands at the zone-boundary point k = (0.5, 0, 0) in the majority spin to the bottom of the conduction bands at Γ in the other. The least direct gap within one spin lies at Γ. Here k is in the reciprocal axes of the conventional cell."]}, "run_times": {"relaxation_and_ground_state": ["The learned potential PET-OMat, first guess at the structure, which DFT may not use (36 atoms): 10 s on 4 vCPUs (Intel Xeon).", "r²SCAN+U single point (36 atoms, 3×3×3 k-mesh, spin-polarised): 4.1 min on 4 vCPUs (Intel Xeon Platinum 8488C).", "r²SCAN+U search for the lowest filling of the orbitals, 3 runs (36 atoms, spin-polarised, light settings): from 2.2 min to 34 min (both of those: 8 k-points) on 4 vCPUs, summing to 53 min.", "r²SCAN+U single point, 6 runs (36 atoms, 3×3×3 k-mesh, spin-polarised): from 72 s (light settings) to 7.5 min on 4 vCPUs, summing to 21 min.", "r²SCAN+U single point, 3 runs (36 atoms, spin-polarised): from 23 s (3×3×3 k-mesh, light settings) to 3.4 min (192 k-points) on 16 vCPUs (AMD EPYC), summing to 4.4 min.", "r²SCAN+U relaxation, 5 runs (36 atoms, spin-polarised): from 2.2 min (48 k-points, 5 steps) to 3.9 min (48 k-points, 8 steps) on 16 vCPUs, summing to 14 min.", "r²SCAN+U relaxation, 2 runs (36 atoms, 144 k-points, spin-polarised): 16 s (5 steps) and 17 s (6 steps) on one H100 GPU.", "r²SCAN+U single point, 48 runs (light settings): from 27 s (36 atoms, 48 k-points) to 88 s (36 atoms, 48 k-points, spin-polarised) on 16 vCPUs, summing to 46 min.", "r²SCAN+U relaxation (72 atoms, 72 k-points, spin-polarised, 5 steps): 12 min on 16 vCPUs (AMD EPYC).", "r²SCAN+U single point with band energies, 3 runs (36 atoms, 144 k-points, spin-polarised): from 1.8 min (bands at 43 k-points) to 4.8 min (bands at 15 k-points) on 16 vCPUs, summing to 10 min.", "r²SCAN+U single point with band energies (36 atoms, 3×3×3 k-mesh, bands at 19 k-points, spin-polarised): 43 s on 16 vCPUs (AMD EPYC).", "r²SCAN+U+SOC single point with band energies (36 atoms, 3×3×3 k-mesh, bands at 19 k-points): 7.3 min on 16 vCPUs (AMD EPYC).", "Together these used 30 vCPU-hours and 32 s of an H100."]}}